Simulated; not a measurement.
{"formula": "Ca2Ge3O8", "space_group": "C2/m", "property": "point defect", "of": {"defect": "O vacancy", "site": ["O", "8j", 0.0983, 0.2205, 0.8899]}, "method": {"name": "HSE06 supercell at one k-point, with the atoms held where r²SCAN left them after a search in PBEsol, and corrected for its size", "program": "VASP 6.6.1, with our DFT code for the band gap and the permittivities, and pydefect 0.10.1 for the correction", "known_error": "Seven anion vacancies' levels were 0.5 eV from measured ones on average."}, "notes": ["Charges from +2 to 0 were calculated, in a supercell of 78 atoms whose images lie 9.8 Å apart. There, at one mean-value k-point, away from Γ, VASP relaxed nine defect structures with PBEsol, and then, with r²SCAN, the best at each charge that the defect held. A relaxation stops, often at its first step in the second functional, once it is predicted to gain under 4 meV more in the first or 8 meV in the second, and that gain is counted. One that runs out of steps may have up to 50 meV left. The size correction (after Kumagai and Oba) uses a static permittivity of 8.2 to 12.4 by axis. Of three sites it is on the one that is lowest at a charge of +2, by 0.17 and 0.44 eV in PBEsol. Its other charges were started only there, and on another site its levels may differ.", "The remaining notes are on the crystal's structure and ground state.", "The gap in r²SCAN is typically 20 to 30% too narrow, by our tests."], "caution": "Some of these results are doubtful; see the notes after them.", "structure": {"cell": {"a": 11.143, "b": 5.88, "c": 4.92, "beta": 110.17}, "sites": [["Ca", "4i", 0.2771, 0, 0.8354], ["Ge", "2a", 0, 0, 0], ["Ge", "4h", 0, 0.2642, 0.5], ["O", "4i", 0.0972, 0, 0.4031], ["O", "4i", 0.3948, 0, 0.5387], ["O", "8j", 0.0983, 0.2205, 0.8899]], "relaxed_in": "r²SCAN", "starting_structure": "a calculated one from the Open Quantum Materials Database"}, "values": {"host_band_gap_eV": 5.06, "stable_charges": [2, 0], "further_charges_may_be_stable": true, "transition_levels": [{"charges": "+2/0", "above_valence_band_eV": 2.93, "below_conduction_band_eV": 2.13}]}, "ground_state": {"method": "r²SCAN", "program": "our DFT code", "energy_above_hull_meV_per_atom": 18, "magnetic_order": "none"}, "notes_on_the_results": {"notes": ["VASP then ran HSE06 on three of the defect's structures and on the perfect cell, with the atoms held. Those are the states that were stable in r²SCAN or might become so, and the hybrid hasn't tested any other charge. The valence-band top is the perfect cell's highest level, moved by r²SCAN's step from its k-point to the true top, and the gap of 5.1 eV is HSE06's by our DFT code.", "As the Fermi level rises through the gap, the defect's charge goes from +2 to 0. (+2/0) lies 2.93 eV above the valence-band top and 2.13 eV below the conduction-band bottom. It takes more than one electron at once (negative U), and there the charge +1 lies 0.23 eV higher. No negative state was found to be stable in the gap.", "Counting from the valence-band top, the study from r²SCAN's energies, in the same gap, has (+2/0) at 2.86 eV.", "At a charge of +2, its 2 nearest Ge (at first 1.88 Å away) move about 0.25 Å outwards, and its nearest Ca (at first 2.27 Å away) moves about 0.1 Å outwards. At a charge of 0, its 2 nearest Ge (at first 1.88 Å away) move by up to 0.1 Å outwards and 0.2 Å inwards, and its nearest Ca (at first 2.27 Å away) moves by under 0.05 Å on average.", "No run was made at a negative charge, since the search stops where PBEsol shows no level of the defect's own for more electrons, so such a state isn't ruled out.", "HSE06 often makes so wide a gap too narrow, by a few tenths of an eV or, in the widest, by over 2 eV, so levels may lie further from one edge or both than is given, and one just inside the true gap may be missed."]}, "run_times": {"this_property": ["Our DFT code, r²SCAN single point (13 atoms, 60 k-points): 5 s on 4 vCPUs (Intel Xeon).", "Our DFT code, HSE06 single point with band energies (13 atoms, 32 k-points, bands at 4 k-points): 42 s on 16 vCPUs (AMD EPYC).", "Our DFT code, r²SCAN single point with band energies (13 atoms, 135 k-points, bands at 4 k-points): 11 s on 4 vCPUs (AMD EPYC).", "Our DFT code, r²SCAN DFPT Γ-point phonons, permittivity and Born charges with their ground state (13 atoms, 60 k-points, further k-points of its own for the field's response): 46 s on 4 vCPUs (Intel Xeon 6975P-C).", "pydefect, finite-size charge corrections, 10 runs: 2 to 4 s each on 4 vCPUs, summing to 27 s.", "Its runs, timed or not, include those on the perfect crystal, and the semilocal search for the defect's structures."]}}